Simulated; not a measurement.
{"formula": "ZnMnTeO6", "space_group": "P-31c", "property": "effective masses", "method": {"name": "r²SCAN+U without spin–orbit coupling or phonons, as the bare bands' conductivity masses, averaged over each edge's carriers at 300 K", "program": "The DFT code and BoltzTraP2 26.3.1"}, "notes": ["A carrier's mass is the harmonic mean over directions.", "The distance to the next band is the least at one k-point, among the states within 0.1 eV of the edge.", "The masses are averaged over magnetic domains.", "The moments are held in their order, which a real crystal may have lost at 300 K. Another order, even of nearly the same energy, can halve or double a heavy mass.", "These masses can depend strongly on the U, and with the same U two codes differed by a quarter in one of our tests. Real carriers in such a crystal may hop as small polarons, which are left out.", "The remaining notes are on the crystal's structure and ground state.", "In our tests on oxides, the gap in r²SCAN with a U missed measured ones by 0.5 eV on average, and was about as often too wide as too narrow.", "r²SCAN+U can choose the wrong magnetic order, or give one to a crystal that really has none."], "caution": "Some of these results are doubtful; see the notes after them.", "values": {"electron_mass_mₑ": 2.6, "electron_masses_by_direction_mₑ": {"in the ab plane": 2.3, "along c": 3.7}, "electron_density_of_states_mass_mₑ": 3.3, "effective_density_of_conduction_states_at_300_K_per_cm3": 1.5e+20, "distance_to_the_next_conduction_band_of_its_spin_eV": 0.02, "hole_mass_mₑ": 3.9, "hole_masses_by_direction_mₑ": {"in the ab plane": 6.0, "along c": 2.3}, "hole_density_of_states_mass_mₑ": 4.8, "effective_density_of_valence_states_at_300_K_per_cm3": 2.6e+20, "distance_to_the_next_valence_band_of_its_spin_eV": 0.05}, "structure": {"cell": {"a": 4.981, "c": 8.979}, "sites": [["Zn", "2b", 0, 0, 0], ["Mn", "2c", "1/3", "2/3", 0.25], ["Te", "2d", "2/3", "1/3", 0.25], ["O", "12i", 0.0042, 0.3584, 0.1342]], "relaxed_in": "r²SCAN+U (U = 1.7 eV on Mn)", "starting_structure": "a calculated one from the Alexandria database"}, "ground_state": {"method": "r²SCAN+U", "program": "dft", "energy_above_hull_meV_per_atom": 0, "magnetic_order": "antiferromagnetic"}, "notes_on_the_results": {"notes": ["The magnetic cell is twice as large as the crystal's primitive cell. That folds the bands, so the next band can be the same one, brought from another wavevector."], "on_the_method": {"known_error": "We have no test on magnets or on bands as narrow as its holes', whose masses depend strongly on the functional and the U, and whose real carriers often hop as small polarons."}}, "run_times": {"this_property": ["r²SCAN+U single point with band energies, 9 runs (36 atoms, 160 k-points, spin-polarised): from 26 s (bands at 1 k-point) to 3.8 min (bands at 260 k-points) on 16 vCPUs, summing to 14 min.", "BoltzTraP2, band interpolation and Boltzmann transport (36 atoms, 26 bands, 572 irreducible k-points): 29 s on 4 vCPUs (AMD EPYC).", "Together these used 3.7 vCPU-hours."]}}